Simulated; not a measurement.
{"material": "amorphous Si₅₈Mg₄₂ oxynitride with 26% N", "family": "silicate glasses and oxynitrides", "design": {"base": "Si", "second": "Mg", "second_percent": 42, "third": null, "third_percent": 0, "fourth": null, "fourth_percent": 0, "nitrogen": 26}, "nominal_atomic_percent": {"Mg": 17.51, "N": 15.16, "O": 43.14, "Si": 24.18}, "method": "One cell of this glass, which learned potentials quenched from the melt and DFT then relaxed. One cell's values scatter about the glass's. Springs kept the hot anions from pairing. So fast a quench leaves more disorder than a real glass has, and the composition may really crystallise or unmix. VASP then calculated the cells in r²SCAN+rVV10 at one k-point, without spin. A learned potential proposes how the ions follow a strain or a field, and directions in which it slides are pinned. That can leave one cell's modulus a fifth too high. The moduli are Voigt's averages, an upper bound. Neighbours are counted within 1.32 times the cation's usual distance to its three nearest anions, and their means are over the cations. The mean bond length averages each kind of bond's median. The formation energy is from the elements' crystals and molecules, with no correction. The electrons' responses are plain r²SCAN's. The spectrum is of independent electrons on a finer mesh, with the empty bands raised by HSE06's shift. Tauc's line is fitted where α is 30,000 to 200,000 per cm, and no gap is given where it ends well below the cells' lowest transitions. The index is at 633 nm, from ε∞ in a finite field, with that spectrum's dispersion.", "check_against_measurements": {"summary": "Against measurements on dense films and bulk glasses of oxides and oxynitrides, this method's mean error, and its root-mean-square error in a change, were: density 1% low and 5% (45 cases); Young's modulus 18% low and 21% (29 cases); index 1% high and 3% (34 cases); dielectric constant κ 3% low and 37% (76 cases); Tauc gap 13% low and 23% (31 cases, and 1 with no value). Over amorphous materials of all sorts, they were 1% high and 2% for 50 bond lengths, and 1% high and 13% for 53 coordination numbers. No formation energy or thermal conductivity was compared.", "properties": {"density": {"bar": "met", "least_change_taken_as_resolved": "12%"}, "Young's modulus": {"bar": "missed, with an error in a change of 21% (23% among films), against a bar of 11% and 64% for predicting no change", "least_change_taken_as_resolved": "26%"}, "refractive index": {"bar": "missed, with an error in a change of 4.1% among films, against a bar of 3.5% and 19% for predicting no change", "least_change_taken_as_resolved": "7%"}, "dielectric constant κ": {"bar": "missed, with an error in a change of 37% (45% among films), against a bar of 15% and 90% for predicting no change", "least_change_taken_as_resolved": "45%"}, "Tauc gap": {"bar": "missed, with an error in a change of 23%, against a bar of 9% and 39% for predicting no change", "least_change_taken_as_resolved": "26%"}, "mean bond length": {"bar": "missed, with an error in a change of 2.7% among films, against a bar of 2% and 22% for predicting no change", "least_change_taken_as_resolved": "4%"}, "mean coordination number": {"bar": "missed, with an error in a change of 13% (15% among films), against a bar of 10% and 69% for predicting no change", "least_change_taken_as_resolved": "17%"}}}, "atoms_in_the_cell": {"Mg": 17, "N": 14, "O": 42, "Si": 23}, "density_g_per_cm3": 2.88, "youngs_modulus_gpa": 124.66, "mean_coordination": 4.375, "mean_bond_length_angstrom": 1.864, "formation_energy_ev_per_atom": -2.476, "static_dielectric_constant": 8.251, "refractive_index": 1.713, "tauc_gap_ev": 5.252, "bulk_modulus_gpa": 86.51, "shear_modulus_gpa": 49.475, "electronic_dielectric_constant": 2.879, "hse06_gap_between_levels_at_gamma_ev": 4.608, "failures": [], "structure_from_the_learned_potential": {"cubic_cell_side_angstrom": 10.391, "positions_angstrom": {"Mg": [[8.913, 2.793, 0.042], [5.988, 2.734, 3.285], [9.715, 10.051, 4.671], [3.833, 9.687, 6.125], [9.742, 5.338, 1.574], [5.13, 1.669, 0.512], [4.979, 8.839, 9.531], [7.711, 7.407, 2.194], [9.832, 9.998, 8.181], [8.352, 3.792, 5.089], [3.207, 7.06, 4.484], [6.344, 3.669, 8.017], [4.63, 9.313, 2.87], [0.085, 7.142, 9.71], [0.576, 2.839, 3.078], [2.161, 9.594, 9.702], [7.151, 0.779, 5.915]], "N": [[2.958, 8.047, 2.51], [9.02, 0.804, 9.865], [7.49, 10.241, 7.804], [2.43, 4.582, 5.908], [9.18, 3.314, 2.021], [4.475, 3.458, 7.198], [9.837, 4.302, 9.22], [0.358, 8.879, 3.357], [6.257, 10.358, 10.348], [1.279, 7.3, 7.854], [3.136, 7.785, 10.036], [4.418, 5.541, 4.26], [9.107, 7.975, 8.103], [4.006, 2.642, 4.424]], "O": [[2.279, 4.491, 8.677], [2.73, 1.247, 6.372], [5.8, 5.458, 10.11], [8.667, 9.397, 1.391], [6.858, 7.067, 4.201], [2.453, 8.69, 5.106], [9.897, 1.21, 3.478], [1.063, 6.395, 0.945], [1.265, 2.759, 10.265], [9.27, 6.572, 3.081], [8.305, 6.447, 0.424], [9.789, 7.858, 5.545], [1.333, 0.299, 8.413], [7.431, 1.18, 2.03], [2.708, 0.18, 3.575], [7.534, 5.397, 8.395], [9.737, 5.622, 6.793], [6.878, 2.318, 9.349], [0.834, 2.694, 7.545], [8.122, 3.51, 6.992], [1.096, 6.387, 4.482], [6.801, 4.405, 4.158], [3.837, 6.196, 7.671], [3.232, 0.836, 0.092], [0.759, 0.569, 1.153], [2.395, 2.253, 2.154], [3.6, 5.641, 1.256], [2.003, 4.262, 3.558], [6.373, 8.898, 2.171], [6.646, 7.787, 9.147], [0.004, 0.481, 6.316], [10.23, 3.875, 4.736], [6.694, 7.924, 6.607], [4.83, 1.025, 2.493], [7.69, 9.608, 4.813], [5.221, 0.958, 6.173], [7.64, 2.081, 4.33], [5.079, 8.87, 4.751], [6.093, 5.951, 2.161], [5.24, 3.499, 1.473], [3.75, 8.828, 7.882], [0.29, 8.996, 10.143]], "Si": [[2.903, 7.435, 8.304], [6.608, 8.434, 5.072], [7.14, 10.073, 1.384], [7.39, 0.731, 9.265], [3.467, 1.538, 3.183], [7.537, 8.524, 7.858], [1.947, 1.577, 0.705], [5.099, 5.084, 1.155], [1.092, 4.814, 4.897], [0.956, 3.593, 8.899], [3.276, 4.679, 7.396], [10.273, 7.426, 4.01], [1.987, 9.054, 3.559], [9.867, 10.142, 0.511], [5.999, 5.723, 3.809], [10.197, 7.236, 7.035], [7.143, 6.303, 9.698], [1.234, 1.184, 7.094], [8.928, 4.652, 7.84], [4.141, 2.142, 6.173], [3.401, 4.263, 4.48], [2.613, 6.989, 1.112], [8.597, 1.977, 2.933]]}}, "structure_relaxed_by_dft": {"cubic_cell_side_angstrom": 10.358, "positions_angstrom": {"Mg": [[8.869, 2.793, 0.035], [5.992, 2.688, 3.266], [9.666, 10.008, 4.653], [3.79, 9.683, 6.111], [9.713, 5.311, 1.573], [5.134, 1.681, 0.496], [4.95, 8.828, 9.512], [7.7, 7.381, 2.178], [9.798, 9.953, 8.169], [8.336, 3.785, 5.068], [3.348, 7.151, 4.504], [6.32, 3.671, 8.013], [4.601, 9.292, 2.83], [0.061, 7.098, 9.687], [0.596, 2.84, 3.058], [2.152, 9.562, 9.665], [7.142, 0.798, 5.911]], "N": [[2.946, 8.026, 2.508], [8.999, 0.8, 9.854], [7.467, 10.214, 7.785], [2.425, 4.545, 5.894], [9.156, 3.304, 2.009], [4.465, 3.438, 7.187], [9.805, 4.304, 9.189], [0.332, 8.839, 3.32], [6.236, 10.328, 10.319], [1.267, 7.281, 7.84], [3.126, 7.754, 10.012], [4.425, 5.537, 4.268], [9.06, 7.938, 8.076], [3.999, 2.638, 4.407]], "O": [[2.284, 4.486, 8.663], [2.701, 1.25, 6.333], [5.783, 5.418, 10.068], [8.637, 9.355, 1.394], [6.864, 7.032, 4.195], [2.4, 8.69, 5.108], [9.893, 1.191, 3.448], [1.05, 6.371, 0.948], [1.257, 2.754, 10.237], [9.23, 6.522, 3.077], [8.285, 6.424, 0.413], [9.731, 7.849, 5.524], [1.32, 0.313, 8.391], [7.405, 1.177, 2.034], [2.684, 0.187, 3.554], [7.51, 5.391, 8.349], [9.709, 5.599, 6.75], [6.868, 2.327, 9.343], [0.823, 2.704, 7.521], [8.088, 3.484, 6.968], [1.086, 6.372, 4.491], [6.787, 4.363, 4.121], [3.834, 6.19, 7.63], [3.257, 0.848, 0.065], [0.805, 0.538, 1.135], [2.409, 2.26, 2.131], [3.585, 5.614, 1.261], [2.001, 4.259, 3.539], [6.344, 8.855, 2.167], [6.614, 7.769, 9.133], [10.329, 0.488, 6.296], [10.208, 3.839, 4.722], [6.635, 7.905, 6.597], [4.826, 1.008, 2.486], [7.622, 9.587, 4.793], [5.192, 0.931, 6.134], [7.645, 2.058, 4.329], [5.003, 8.756, 4.724], [6.081, 5.936, 2.148], [5.228, 3.478, 1.484], [3.726, 8.823, 7.865], [0.281, 8.951, 10.095]], "Si": [[2.895, 7.415, 8.282], [6.562, 8.393, 5.054], [7.113, 10.037, 1.385], [7.376, 0.732, 9.247], [3.461, 1.535, 3.172], [7.499, 8.5, 7.837], [1.963, 1.574, 0.688], [5.082, 5.061, 1.153], [1.091, 4.801, 4.89], [0.955, 3.596, 8.878], [3.274, 4.666, 7.371], [10.234, 7.39, 3.997], [1.954, 9.026, 3.545], [9.849, 10.098, 0.522], [6.0, 5.694, 3.794], [10.162, 7.22, 7.006], [7.117, 6.282, 9.658], [1.208, 1.192, 7.066], [8.901, 4.634, 7.803], [4.125, 2.138, 6.149], [3.397, 4.266, 4.462], [2.6, 6.965, 1.12], [8.59, 1.968, 2.92]]}}, "run_times": ["melt and quench on the learned potential PET-MAD-S 1.6, 6 runs (96 to 103 atoms): 4,322 to 7,892 s each on 4 vCPUs (AMD EPYC).", "r²SCAN+rVV10 relaxation in VASP, 6 runs (96 to 103 atoms): 173 to 426 s each on 16 vCPUs (AMD EPYC, Intel Xeon).", "r²SCAN response to a field in VASP, 4 runs (96 to 103 atoms): 540 to 1,153 s each on 16 vCPUs (AMD EPYC, Intel Xeon).", "r²SCAN+rVV10 force constants in VASP, 4 runs (96 to 103 atoms): 315 to 611 s each on 16 vCPUs (AMD EPYC, Intel Xeon).", "r²SCAN+rVV10 elastic constants in VASP, 6 runs (96 to 103 atoms): 496 to 952 s each on 16 vCPUs (AMD EPYC, Intel Xeon).", "HSE06 levels in VASP, 4 runs (96 to 103 atoms): 79 to 124 s each on 16 vCPUs (AMD EPYC, Intel Xeon).", "r²SCAN optical spectrum in VASP, 4 runs (96 to 103 atoms): 239 to 553 s each on 16 vCPUs (AMD EPYC, Intel Xeon)."]}